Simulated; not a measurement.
{"formula": "Ti(TeO3)2", "space_group": "P2_1/c", "property": "Seebeck coefficient against doping and temperature", "of": {"carriers": "holes"}, "method": {"name": "Boltzmann equation at a constant relaxation time, on r²SCAN's bands with spin–orbit coupling", "program": "The DFT code and BoltzTraP2 26.3.1", "known_error": "In our only tests with gaps over 1 eV in r²SCAN, on three oxides and TiCoSb, whose gaps reach 2.2 eV, it fell short of all 14 measured coefficients, typically by a third. Our checks add no k-points between the lines that a note describes, so a value can occasionally be off by several times what they show, above all where many bands cross near an edge, as in a supercell."}, "notes": ["Each mass is that of one parabolic band with as many holes and the same conductivity or Seebeck coefficient.", "The values without an axis are for grains of all orientations side by side. In so low a symmetry the axes are the conductivity's principal ones, which are found anew at each doping and temperature.", "While one sign of carrier conducts, the coefficient depends on how the relaxation time changes with energy, and not on its length. The second set of values has scattering in proportion to the density of states, which in doped crystals missed measurements by more, nearly always falling short, and sometimes had the wrong sign.", "Doping only moves the Fermi level in the static crystal's bands, which is crude at 10²¹ per cm³. Phonon drag and polarons are left out, and whether the crystal can be so doped or so heated isn't calculated.", "The remaining notes are on the crystal's structure and ground state.", "The gap in r²SCAN is typically 20 to 30% too narrow, by our tests."], "caution": "Some of these results are doubtful; see the notes after them.", "structure": {"cell": {"a": 4.878, "b": 8.441, "c": 7.135, "beta": 110.01}, "sites": [["Ti", "2a", 0, 0, 0], ["Te", "4e", 0.3959, 0.1486, 0.6835], ["O", "4e", 0.1092, 0.0655, 0.7733], ["O", "4e", 0.2851, 0.1379, 0.1847], ["O", "4e", 0.2999, 0.668, 0.5708]], "relaxed_in": "r²SCAN", "starting_structure": "a guess, made by putting other elements into another crystal's structure, and relaxing or resizing it with learned potentials"}, "values": {"net_doping_per_cm3": [1e+18, 1e+19, 1e+20, 1e+21], "seebeck_coefficient_microvolt_per_K": {"300 K": [690, 492, 300, 140], "600 K": [792, 594, 397, 207], "900 K": [831, 633, 434, 238]}, "seebeck_coefficient_with_scattering_by_density_of_states_microvolt_per_K": {"300 K": [601, 403, 212, 71], "600 K": [720, 522, 326, 151], "900 K": [783, 584, 387, 198]}, "seebeck_coefficient_by_axis_microvolt_per_K": {"best conducting": {"300 K": [717, 519, 327, 159], "600 K": [810, 612, 414, 220], "900 K": [840, 642, 443, 244]}, "second": {"300 K": [674, 476, 283, 119], "600 K": [767, 569, 372, 182], "900 K": [810, 612, 414, 219]}, "third": {"300 K": [669, 471, 280, 133], "600 K": [789, 590, 394, 209], "900 K": [837, 639, 441, 246]}}, "conductivity_over_relaxation_time_1e18_per_ohm_m_s": {"300 K": [0.011, 0.11, 1.0, 9.2], "600 K": [0.0083, 0.083, 0.82, 7.7], "900 K": [0.0069, 0.069, 0.68, 6.5]}, "conductivity_over_relaxation_time_by_axis_1e18_per_ohm_m_s": {"best conducting": {"300 K": [0.013, 0.13, 1.3, 13], "600 K": [0.012, 0.12, 1.2, 12], "900 K": [0.011, 0.11, 1.1, 10]}, "second": {"300 K": [0.012, 0.12, 1.1, 9.2], "600 K": [0.0078, 0.077, 0.76, 6.7], "900 K": [0.0057, 0.057, 0.57, 5.2]}, "third": {"300 K": [0.0073, 0.072, 0.69, 5.4], "600 K": [0.0051, 0.051, 0.51, 4.7], "900 K": [0.0043, 0.043, 0.43, 4.1]}}, "fermi_level_below_the_valence_band_top_eV": {"300 K": [-0.14, -0.08, -0.01, 0.07], "600 K": [-0.35, -0.23, -0.11, 0.03], "900 K": [-0.58, -0.4, -0.22, -0.03]}, "conductivity_mass_in_electron_masses": {"300 K": [2.7, 2.7, 2.7, 3.0], "600 K": [3.4, 3.4, 3.4, 3.6], "900 K": [4.1, 4.1, 4.1, 4.3]}, "seebeck_mass_in_electron_masses": {"300 K": [4.6, 4.6, 4.7, 5.6], "600 K": [5.1, 5.1, 5.1, 5.1], "900 K": [4.6, 4.6, 4.5, 4.4]}, "highest_power_factor_over_relaxation_time_1e10_W_per_m_K2_s": {"300 K": 18, "600 K": 33, "900 K": 37}, "doping_at_that_power_factor_per_cm3": {"300 K": 1e+21, "600 K": 1e+21, "900 K": 1e+21}, "seebeck_coefficient_at_that_power_factor_microvolt_per_K": {"300 K": 140, "600 K": 207, "900 K": 238}, "gap_of_these_bands_eV": 2.98}, "ground_state": {"method": "r²SCAN", "program": "dft", "energy_above_hull_meV_per_atom": 25, "magnetic_order": "none"}, "notes_on_the_results": {"notes": ["The bands have a gap of 2.98 eV, against a gap of 2.99 eV without spin–orbit coupling.", "Within 0.3 eV of their top, the valence bands have maxima at a point near k = (0.04, 0, 0.38) (2 valleys), at the zone-boundary point k = (0, 0.5, 0) (one valley, 0.12 eV lower) and at a point near k = (0.07, 0, 0.36) (2 valleys, 0.16 eV lower). Here k is in the reciprocal axes of the conventional cell. Valleys with a barrier of under 15 meV between them count as one. Where two bands cross, the interpolation can make the crossing look like a valley.", "The sums count the calculated bands' states within 1.2 eV of the band edges, with BoltzTraP2's limit on the Fermi function's argument (fd._FD_XMAX) set to 60. For the second set, our script finds the mean squared velocity at each energy in bins of 0.005 meV, on up to eight randomly shifted k-meshes.", "BoltzTraP2 interpolated the bands from 695 k-points that symmetry leaves distinct, and misses further points near the edges by about 1 meV. The crystal's lattice planes lie up to 8.4 Å apart, so each k-point near a band edge was put on a line of 12 across the zone, at right angles to those planes. As a check, the sums were repeated with lines of half as many, and with a Fourier series that is smoother from one line to the next, each time with other random shifts. That changes the given tables of Seebeck coefficients and conductivities by 2% or less, with a coefficient's size taken as at least 86 μV/K and at most 500.", "The highest power factor is sought among the dopings of 10¹⁷ to 10²¹ per cm³ that give the coefficient the carriers' own sign, and leave the Fermi level within 0.5 eV of the gap. At 300, 600 and 900 K it is still rising at one of those limits."]}, "run_times": {"this_property": ["r²SCAN+SOC single point with band energies, 3 runs (18 atoms, 40 k-points): from 15 s (bands at 26 k-points) to 1.8 min (bands at 174 k-points) on 16 vCPUs, summing to 3.0 min.", "r²SCAN+SOC single point with band energies, 3 runs (18 atoms, 40 k-points): from 50 s (bands at 162 k-points) to 2.3 min (bands at 161 k-points) on 16 vCPUs (Intel Xeon), summing to 5.5 min.", "BoltzTraP2, band interpolation and Boltzmann transport, 3 runs (18 atoms, 18 bands): from 29 s (407 irreducible k-points) to 37 s (695 irreducible k-points) on 4 vCPUs (Intel Xeon), summing to 1.7 min.", "BoltzTraP2, band interpolation and search for valleys (18 atoms, 18 bands, 216 irreducible k-points): 4 s on 4 vCPUs (AMD EPYC).", "Together these used 2.4 vCPU-hours."]}}